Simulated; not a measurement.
{"formula": "Li2BeF4", "space_group": "R-3", "property": "relaxed structure and ground state", "method": {"name": "r²SCAN+D4", "program": "dft", "in_general": "The crystal is relaxed with density functional theory in a plane-wave PAW code, using r²SCAN+D4, with spin. That is r²SCAN, a meta-GGA functional, with the D4 correction for dispersion forces. DFT starts from a learned potential's guess (PET-MAD or PET-OMat) where that lies near the starting structure, and from the starting structure too where the guess goes far. A few collinear magnetic orders are tried wherever a moment survives, and the relaxation keeps the starting symmetry unless such an order lowers it. All this is at 0 K, for perfectly ordered crystals, without zero-point energy, spin–orbit coupling or a Hubbard U. D4 adds an attraction between pairs of atoms, whose strength goes by their elements, their numbers of neighbours and their estimated charges, and a term for triples. For many elements the pairs' strength can change abruptly with the number of neighbours, which put steps of up to 40 meV per atom in the energies of their measured crystals as we scaled the cells. Such steps turned up with Be, Na, Mg, K, Ca, Cr, Mn, Fe, Co, Ni, Rb, Sr, Tc, Ru, Pd, In, Sn, Cs, Ba, Eu, Re, Os, Tl and Pb, though seldom with some of them. Smaller ones, of up to about 7 meV per atom, also turned up with some of the other elements, most often Mo and W."}, "notes": ["The dispersion term of r²SCAN+D4 can change abruptly with an atom's number of neighbours. As we scaled measured crystals' cells, this put steps of up to 23 meV per atom in the energies of some with Be. We didn't check this crystal or its elements' references for such a step. One could make its cell and energy wrong."], "values": {"volume_Å3_per_atom": 10.62, "density_g_per_cm3": 2.21, "formation_energy_eV_per_atom": -3.349, "band_gap_eV": 8.62, "least_direct_gap_eV": 8.62, "magnetic_order": "none"}, "structure": {"cell": {"a": 13.222, "c": 8.839}, "sites": [["Li", "18f", 0.0174, 0.2078, 0.0852], ["Li", "18f", 0.0211, 0.2151, 0.4185], ["Be", "18f", 0.0161, 0.2124, 0.7504], ["F", "18f", 0.0061, 0.3242, 0.7514], ["F", "18f", 0.0764, 0.2044, 0.8964], ["F", "18f", 0.0833, 0.2104, 0.6065], ["F", "18f", 0.1057, 0.2159, 0.2525]], "relaxed_in": "r²SCAN+D4", "starting_structure": "a measured one from the Crystallography Open Database", "before_relaxation": {"space_group": "R-3", "cell": {"a": 13.29, "c": 8.91}, "sites": [["Li", "18f", 0.0163, 0.2073, 0.0849], ["Li", "18f", 0.0215, 0.2154, 0.4184], ["Be", "18f", 0.0155, 0.2117, 0.7507], ["F", "18f", 0.0059, 0.3232, 0.7514], ["F", "18f", 0.075, 0.2035, 0.8959], ["F", "18f", 0.0818, 0.2092, 0.6077], ["F", "18f", 0.1058, 0.2163, 0.2519]]}}, "measured": ["Measured at an unlisted temperature: a = 13.290 Å and c = 8.910 Å (Burns and Gordon, Acta Crystallographica 20, 135, 1966; COD 2310361). The relaxed volume is 1.8% smaller. In the measured cell, the relaxed fractional coordinates put every atom within 0.03 Å of its measured place."], "notes_on_the_results": {"notes": ["Relaxed Li₂BeF₄: space group R-3, 42 atoms in the primitive cell, 10.62 Å³ per atom, 2.21 g/cm³", "Neighbours: Li1 and Li2 have 4 F at 1.83 to 1.87 Å [LiF₄ tetrahedron, angles 103 to 117°]. Be has 4 F (2 at 1.55 and 2 at 1.56 Å) [BeF₄ tetrahedron]. F1, F2, F3 and F4 have 1 Be at 1.55 to 1.56 Å and 2 Li at 1.83 to 1.87 Å. The shortest Li–Be distance is 2.93 Å, Li–Li 2.95 Å and Be–Be 3.94 Å.", "Formation energy: −3.349 eV per atom, from bcc Li (space group Im-3m), hcp Be (space group P6_3/mmc) and F₂ molecules.", "Magnetism: no moments survive from a start with parallel spins.", "Band gap (r²SCAN+D4): 8.62 eV, direct, at Γ. The valence bands are as high at a point near k = (0.07, 0, 0.27), to within 0.01 eV. Here k is in the reciprocal axes of the conventional cell."]}, "run_times": {"this_calculation": ["The learned potential PET-MAD, first guess at the structure, which DFT may not use (42 atoms): 11 s on 4 vCPUs (AMD EPYC).", "r²SCAN+D4 single point, 2 runs (42 atoms): 6 s (5×5×5 k-mesh) and 11 s (3×3×3 k-mesh, spin-polarised) on 16 vCPUs.", "r²SCAN+D4 relaxation (42 atoms, 3×3×3 k-mesh, 5 steps): 6 s on 16 vCPUs (AMD EPYC).", "r²SCAN+D4 single point with band energies, 2 runs (42 atoms, 3×3×3 k-mesh): 5 s (bands at 22 k-points) and 13 s (bands at 47 k-points) on 16 vCPUs.", "Together these used 12 vCPU-minutes."]}}